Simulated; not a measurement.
{"formula": "V7Ge", "space_group": "I4/mmm", "property": "plasma frequency and Fermi velocity", "method": {"name": "r²SCAN", "program": "The DFT code and BoltzTraP2 26.3.1", "known_error": "In our tests on 28 metals, its plasma frequencies missed the measured ones by 13% in the median and were mostly too high, most of all in the magnets Fe and FeSn, at 1.7 and 2.6 times the measured."}, "notes": ["BoltzTraP2 interpolated the bands from 2018 irreducible k-points. The sums over the Fermi surface are at 300 K, without spin–orbit coupling, averaged over magnetic domains. The plasma frequency is Drude's, unscreened. All electrons are taken to have one mean free path λ, which isn't calculated. Correlations that make electrons heavier are left out.", "These are the figures of the magnetic order that is given, and can change much with that order."], "caution": "The crystal's structure or ground state is in some doubt; see the notes after the results.", "structure": {"cell": {"a": 4.239, "c": 12.024}, "sites": [["V", "2a", 0, 0, 0], ["V", "4e", 0, 0, 0.2492], ["V", "8g", 0, 0.5, 0.1307], ["Ge", "2b", 0, 0, 0.5]], "relaxed_in": "r²SCAN", "starting_structure": "a calculated one from the Alexandria database"}, "values": {"plasma_frequency_eV": 2.09, "rms_fermi_velocity_1e5_m_per_s": 1.6, "resistivity_times_mean_free_path_1e-16_ohm_m2": 19.7, "lowest_plasma_frequency_eV": 1.94, "highest_plasma_frequency_eV": 2.16, "resistivity_times_mean_free_path_along_best_axis_1e-16_ohm_m2": 18.8, "resistivity_times_mean_free_path_along_worst_axis_1e-16_ohm_m2": 21.9}, "ground_state": {"method": "r²SCAN", "program": "dft", "energy_above_hull_meV_per_atom": 55, "magnetic_order": "antiferromagnetic"}, "notes_on_the_results": {"notes": ["The plasma frequency is 2.16 eV in the ab plane and 1.94 along c, with a root mean square of 2.09. On their own k-mesh, these sums have 0.88 states per eV and atom at the Fermi level.", "The resistivity times λ is 18.8 × 10⁻¹⁶ Ω m² in the ab plane and 21.9 along c, with a harmonic mean of 19.7.", "The remaining notes are on the crystal's structure and ground state.", "The crystal lies 55 meV per atom above another structure of this formula, one built by analogy with a form of V₆CrGe, in space group Pm-3.", "Only some starts reach its moments, and DFT often gives such a metal moments that the real one lacks, so this one's may not be real.", "In its magnetic order, a distortion strains the crystal by up to 0.6% and shifts atoms by up to 0.02 Å, which is averaged out in the structure that is given."]}, "run_times": {"this_property": ["r²SCAN single point with band energies, 11 runs (16 atoms, 480 k-points, spin-polarised): from 41 s (bands at 111 k-points) to 85 s (bands at 505 k-points) on 16 vCPUs (AMD EPYC), summing to 12 min.", "BoltzTraP2, band interpolation and Boltzmann transport, 4 runs (16 atoms, 22 bands): from 6 s (262 irreducible k-points) to 23 s (2,018 irreducible k-points) on 4 vCPUs (Intel Xeon), summing to 45 s.", "Together these used 3.3 vCPU-hours."]}}